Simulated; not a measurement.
{"formula": "RbH2PO4", "space_group": "P2_1/m", "property": "Seebeck coefficient against doping and temperature", "of": {"carriers": "electrons"}, "method": {"name": "Boltzmann equation at a constant relaxation time, on r²SCAN's bands with spin–orbit coupling", "program": "The DFT code and BoltzTraP2 26.3.1", "known_error": "In our only tests with gaps over 1 eV in r²SCAN, on three oxides and TiCoSb, whose gaps reach 2.2 eV, it fell short of all 14 measured coefficients, typically by a third."}, "notes": ["BoltzTraP2 interpolated the bands from 201 k-points that symmetry leaves distinct, and misses further points near the edges by about 1 meV.", "Each mass is that of one parabolic band with as many electrons and the same conductivity or Seebeck coefficient.", "The values without an axis are for grains of all orientations side by side. In so low a symmetry the axes are the conductivity's principal ones, which are found anew at each doping and temperature.", "While one sign of carrier conducts, the coefficient depends on how the relaxation time changes with energy, and not on its length. The second set of values has scattering in proportion to the density of states, which in doped crystals missed measurements by more, nearly always falling short, and sometimes had the wrong sign.", "The highest power factor is sought among the dopings of 10¹⁷ to 10²¹ per cm³ that give the coefficient the carriers' own sign, and leave the Fermi level within 0.5 eV of the gap.", "Doping only moves the Fermi level in the static crystal's bands, which is crude at 10²¹ per cm³. Phonon drag and polarons are left out, and whether the crystal can be so doped or so heated isn't calculated.", "The remaining notes are on the crystal's structure and ground state.", "The gap in r²SCAN is typically 20 to 30% too narrow, by our tests."], "caution": "Some of these results are doubtful; see the notes after them.", "structure": {"cell": {"a": 4.875, "b": 6.021, "c": 7.481, "beta": 107.49}, "sites": [["Rb", "2e", 0.2751, 0.25, 0.7444], ["H", "2a", 0, 0, 0], ["H", "2e", 0.6823, 0.25, 0.3718], ["P", "2e", 0.211, 0.25, 0.2451], ["O", "2e", 0.5015, 0.25, 0.4099], ["O", "2e", 0.9726, 0.25, 0.3341], ["O", "4f", 0.2126, 0.0401, 0.1262]], "relaxed_in": "r²SCAN", "starting_structure": "a calculated one from the Materials Project"}, "values": {"net_doping_per_cm3": [1e+18, 1e+19, 1e+20, 1e+21], "seebeck_coefficient_microvolt_per_K": {"300 K": [-403, -213, -68, null], "600 K": [-493, -298, -123, null], "900 K": [-546, -349, -165, null]}, "seebeck_coefficient_with_scattering_by_density_of_states_microvolt_per_K": {"300 K": [-355, -170, -45, null], "600 K": [-446, -252, -88, null], "900 K": [-498, -302, -124, null]}, "seebeck_coefficient_by_axis_microvolt_per_K": {"best conducting": {"300 K": [-403, -212, -68, null], "600 K": [-493, -297, -123, null], "900 K": [-546, -349, -165, null]}, "second": {"300 K": [-404, -213, -68, null], "600 K": [-493, -298, -124, null], "900 K": [-546, -350, -165, null]}, "third": {"300 K": [-403, -213, -68, null], "600 K": [-493, -298, -123, null], "900 K": [-546, -349, -165, null]}}, "conductivity_over_relaxation_time_1e18_per_ohm_m_s": {"300 K": [0.056, 0.56, 5.4, null], "600 K": [0.055, 0.55, 5.4, null], "900 K": [0.054, 0.54, 5.3, null]}, "conductivity_over_relaxation_time_by_axis_1e18_per_ohm_m_s": {"best conducting": {"300 K": [0.057, 0.56, 5.5, null], "600 K": [0.056, 0.55, 5.4, null], "900 K": [0.054, 0.54, 5.3, null]}, "second": {"300 K": [0.056, 0.56, 5.4, null], "600 K": [0.055, 0.55, 5.4, null], "900 K": [0.054, 0.54, 5.3, null]}, "third": {"300 K": [0.056, 0.55, 5.4, null], "600 K": [0.055, 0.54, 5.3, null], "900 K": [0.054, 0.53, 5.2, null]}}, "fermi_level_above_the_conduction_band_bottom_eV": {"300 K": [-0.06, 0.01, 0.15, null], "600 K": [-0.17, -0.04, 0.14, null], "900 K": [-0.3, -0.12, 0.11, null]}, "conductivity_mass_in_electron_masses": {"300 K": [0.5, 0.5, 0.52, null], "600 K": [0.51, 0.51, 0.52, null], "900 K": [0.52, 0.52, 0.53, null]}, "seebeck_mass_in_electron_masses": {"300 K": [0.5, 0.5, 0.5, null], "600 K": [0.5, 0.5, 0.5, null], "900 K": [0.5, 0.5, 0.51, null]}, "highest_power_factor_over_relaxation_time_1e10_W_per_m_K2_s": {"300 K": 2.9, "600 K": 8.2, "900 K": 15}, "doping_at_that_power_factor_per_cm3": {"300 K": 3e+19, "600 K": 9e+19, "900 K": 2e+20}, "seebeck_coefficient_at_that_power_factor_microvolt_per_K": {"300 K": -130, "600 K": -131, "900 K": -134}, "gap_of_these_bands_eV": 5.94}, "ground_state": {"method": "r²SCAN", "program": "dft", "energy_above_hull_meV_per_atom": 12, "magnetic_order": "none"}, "notes_on_the_results": {"notes": ["The bands have a gap of 5.94 eV, against a gap of 5.94 eV without spin–orbit coupling.", "Within 0.3 eV of their bottom, the conduction bands have minima at Γ (one valley).", "A null Seebeck coefficient at one doping is where the Fermi level would lie over 0.5 eV beyond the gap, which wasn't calculated.", "The remaining notes are on the crystal's structure and ground state.", "The crystal lies 12 meV per atom above another structure of this formula, one from the Materials Project in space group Fdd2."]}, "run_times": {"this_property": ["r²SCAN+SOC single point with band energies, 3 runs (16 atoms, 54 k-points): from 11 s (bands at 42 k-points) to 30 s (bands at 57 k-points) on 16 vCPUs, summing to 56 s.", "BoltzTraP2, band interpolation and Boltzmann transport (16 atoms, 7 bands, 201 irreducible k-points): 5 s on 4 vCPUs (AMD EPYC).", "BoltzTraP2, band interpolation and search for valleys (16 atoms, 7 bands, 201 irreducible k-points): 3 s on 4 vCPUs (AMD EPYC).", "Together these used 15 vCPU-minutes."]}}